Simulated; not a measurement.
{"formula": "MnNi2PdPt", "space_group": "P2_1/m", "property": "electric field gradients and quadrupole couplings", "method": {"name": "r²SCAN", "program": "our DFT code", "known_error": "These runs use our DFT code's usual PAW data, as the ground state did."}, "notes": ["The gradients are for atoms at rest. Vzz is the tensor's principal value of largest size. A coupling is the size of eQVzz/h, for the isotope's tabulated quadrupole moment Q (Stone, IAEA, INDC(NDS)-0833, 2021). A site's number counts its element's sites in the structure's order.", "Spin–orbit coupling is left out, which can move the gradients at and beside Pt. In our tests it moved some heavy elements' by next to nothing, and Bi's in Bi₂Se₃ by over half.", "We haven't compared a gradient at Pt with measurement, so the known error doesn't cover it.", "The gradients are those of the magnetic state, whose order, uneven filling of the orbitals or slight distortion can give a site a gradient or an asymmetry that the structure's symmetry forbids. Where it makes a site's atoms differ, the largest is given. An NQR line leaves out the hyperfine field of that order, which would split it.", "The remaining notes are on the crystal's structure and ground state.", "r²SCAN can give a metal moments that are too large, or that the real one lacks, and can choose the wrong order."], "caution": "Some of these results are doubtful; see the notes after them.", "values": {"sites": {"Mn": {"Vzz_1e21_V_per_m2": 2.36, "asymmetry": 0.33, "isotope": "55Mn", "quadrupole_coupling_size_MHz": 18.9, "highest_NQR_line_MHz": 5.55}, "Ni1": {"Vzz_1e21_V_per_m2": 1.74, "asymmetry": 0.73, "isotope": "61Ni", "quadrupole_coupling_size_MHz": 6.8, "highest_NQR_line_MHz": 3.69}, "Ni2": {"Vzz_1e21_V_per_m2": 3.97, "asymmetry": 0.93, "isotope": "61Ni", "quadrupole_coupling_size_MHz": 15.6, "highest_NQR_line_MHz": 8.82}, "Pd": {"Vzz_1e21_V_per_m2": 0.41, "asymmetry": 0.56, "isotope": "105Pd", "quadrupole_coupling_size_MHz": 6.56, "highest_NQR_line_MHz": 1.87}, "Pt": {"Vzz_1e21_V_per_m2": -2.85, "asymmetry": 0.63, "Vzz_axis": "along c"}}}, "structure": {"cell": {"a": 5.871, "b": 3.785, "c": 5.939, "beta": 90.08}, "sites": [["Mn", "2e", 0.0612, 0.25, 0.3283], ["Ni", "2e", 0.4566, 0.25, 0.1399], ["Ni", "2e", 0.8366, 0.25, 0.9536], ["Pd", "2e", 0.6567, 0.25, 0.5574], ["Pt", "2e", 0.2373, 0.25, 0.7652]], "relaxed_in": "r²SCAN", "starting_structure": "a calculated one from the Alexandria database"}, "ground_state": {"method": "r²SCAN", "program": "our DFT code", "energy_above_hull_meV_per_atom": 98, "magnetic_order": "ferromagnetic"}, "notes_on_the_results": {"notes": ["By Löwdin's projections in our DFT code, Pt's d orbitals hold 9.11 electrons, and dxy + dx²−y² − (dxz + dyz)/2 − dz² is −0.02, with z along the axis of Vzz. These counts move charge from anions to cations, so they compare only between sites with like neighbours, and to about 0.03 electron. A positive imbalance makes Vzz more positive, but uneven p orbitals, which aren't counted, often outweigh it.", "The gradient at Pd and Pt is what is left of large parts that cancel. In our repeats of gradients over 0.3 × 10²¹ V/m² that passed our other checks, our DFT code's and VASP's sizes differed by over a quarter at 3 of 36 sites of Pd.", "The gradient at Ni1 and Ni2 is less sure than the known error says. In our repeats of gradients over 0.3 × 10²¹ V/m² that passed our other checks, our DFT code's and VASP's sizes differed by over a quarter at 17 of 48 sites of Ni, against 4% of the sites of most other elements.", "At Mn, Ni1, Ni2 and Pd, a coarser mesh of k-points may change the gradient by up to a quarter, or by 0.04 × 10²¹ V/m² where it is small.", "Where the asymmetry is near 1, Vzz's sign and axis say little."]}, "run_times": {"this_property": ["Our DFT code, r²SCAN single point with electric field gradients (10 atoms, 2,940 k-points, spin-polarised): 4.7 min on 16 vCPUs (Intel Xeon).", "Our DFT code, r²SCAN single point with electric field gradients on a coarser k-mesh as a check (10 atoms, 1,408 k-points, spin-polarised): 2.5 min on 16 vCPUs (Intel Xeon).", "Our DFT code, r²SCAN single point (10 atoms, 648 k-points, spin-polarised): 78 s on 16 vCPUs (AMD EPYC).", "Together these used 2.3 vCPU-hours."]}}